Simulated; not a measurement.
{"formula": "Al4C3", "space_group": "R-3m", "property": "point defect", "of": {"defect": "Si on C's site", "site": ["C", "3a", 0, 0, 0]}, "method": {"name": "HSE06 supercell at one k-point, with the atoms held where r²SCAN left them after a search in PBEsol, and corrected for its size", "program": "VASP 6.6.1, with our DFT code for the band gap and the permittivities, and pydefect 0.10.1 for the correction", "known_error": "This sort of defect wasn't checked systematically, but donors' levels deeper than 0.1 eV were 0.3 eV from measured ones on average, and anion vacancies' 0.5 eV."}, "notes": ["An electron that might trap itself beside it wasn't sought. Only the nearest neighbours are listed, so longer bonds may be left out.", "The remaining notes are on the crystal's structure and ground state.", "The gap in r²SCAN is typically 20 to 30% too narrow, by our tests."], "caution": "Some of these results are doubtful; see the notes after them.", "values": {"host_band_gap_eV": 2.16, "stable_charges": [0], "further_charges_may_be_stable": true, "transition_levels": []}, "structure": {"cell": {"a": 3.337, "c": 24.948}, "sites": [["Al", "6c", 0, 0, 0.1301], ["Al", "6c", 0, 0, 0.2935], ["C", "3a", 0, 0, 0], ["C", "6c", 0, 0, 0.2168]], "relaxed_in": "r²SCAN", "starting_structure": "a measured one from the Crystallography Open Database"}, "ground_state": {"method": "r²SCAN", "program": "our DFT code", "energy_above_hull_meV_per_atom": 0, "magnetic_order": "none"}, "notes_on_the_results": {"notes": ["Charges from +2 to −2 were calculated, in a supercell of 63 atoms whose images lie 9.8 Å apart. There, at one k-point, VASP relaxed 14 defect structures with PBEsol, and then, with r²SCAN, the best at each charge that the defect held. A relaxation stops, often at its first step in the second functional, once it is predicted to gain under 4 meV more in the first or 8 meV in the second, and that gain is counted. One that runs out of steps may have up to 50 meV left. The size correction (after Kumagai and Oba) uses a static permittivity of 15.3 to 17.1 by axis. Of two sites it is on the one that is lowest at a charge of 0, by 2.75 eV in PBEsol. Its other charges were started only there, and on another site its levels may differ.", "VASP then ran HSE06 on two of the defect's structures and on the perfect cell, with the atoms held. Those are the states that were stable in r²SCAN or might become so, and the hybrid hasn't tested any other charge. The valence-band top is the perfect cell's highest level, moved by r²SCAN's step from its k-point to the true top, and the gap of 2.2 eV is HSE06's by our DFT code.", "A charge of +1 isn't counted, since its last carriers may belong to the host, and stay near the defect only in so small a cell. But it may be a real state of the defect.", "As the Fermi level rises through the gap, the defect's charge seems to go from +1 to 0. (+1/0) isn't settled, and came out 0.00 eV above the valence-band top and 2.16 eV below the conduction-band bottom. No negative state was found to be stable in the gap.", "Counting from the valence-band top, the study from r²SCAN's energies, in the same gap, has no level in the gap.", "At a charge of 0, it has 6 Al at 2.38 Å, where C had 6 Al at 2.17 Å. At a charge of +1, with one unpaired electron and 41% of the atoms' spin on one Si and two C, it has 6 Al at 2.39 Å, where C had 6 Al at 2.17 Å."]}, "run_times": {"this_property": ["Our DFT code, r²SCAN single point (7 atoms, 121 k-points): 3 s on 4 vCPUs (AMD EPYC).", "Our DFT code, HSE06 single point with band energies (7 atoms, 121 k-points, bands at 3 k-points): 17 s on 16 vCPUs (AMD EPYC).", "Our DFT code, r²SCAN single point with band energies (7 atoms, 432 k-points, bands at 4 k-points): 2 s on 4 vCPUs (AMD EPYC).", "Our DFT code, r²SCAN DFPT Γ-point phonons, permittivity and Born charges with their ground state (7 atoms, 256 k-points, 256-point k-mesh for the field's response in a reduced basis): 94 s on 16 vCPUs (Intel Xeon).", "pydefect, finite-size charge corrections, 17 runs: 1 to 3 s each on 4 vCPUs, summing to 36 s.", "Its runs, timed or not, include those on the perfect crystal, and the semilocal search for the defect's structures."]}}